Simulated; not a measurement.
{"formula": "YCu6O8", "space_group": "Fm-3m", "property": "magnetic ground state among collinear orders", "method": {"name": "r²SCAN", "program": "dft", "known_error": "On oxides and halides that come out as metals without a U in our tests, it told rightly whether a magnet has a net moment or is an antiferromagnet in 25 of 44, and gave moments to 32 of 38 that have no magnetic order. Its competing phases and elements may have used one too. Put on one zero, their energies agreed within 0.13 meV per atom in nine of ten, but about one magnetic run in fifty ended in another state."}, "notes": ["The moments are spins alone, and a site's is that within a sphere whose radius is about 0.4 of its atom's shortest bond.", "Without a U, r²SCAN can turn an insulating oxide or halide with moments into a metal.", "r²SCAN can give a metal moments that are too large, or that the real one lacks, and can choose the wrong order."], "caution": "Some of these results are doubtful; see the notes after them.", "values": {"magnetic_order": "ferrimagnetic", "kind_of_order_is_decided_in_this_method": true, "net_moment_μB_per_formula_unit": 0.93, "magnetisation_T": 0.055, "site_moments_μB": {"Cu": [0.54, -0.33], "O": [0.19, -0.01]}, "spin_polarisation_at_fermi_level_percent": -1, "list_of_orders": [{"order": "spins opposed in 2/3 of the Cu–Cu pairs at 3.26 Å and none at 4.61 Å", "energy_meV_per_magnetic_atom": -51}, {"order": "the ground state's order (spins opposed in half of the Cu–Cu pairs at 3.26 Å and all at 4.61 Å)", "energy_meV_per_magnetic_atom": -50}, {"order": "spins opposed in 2/3 of the Cu–Cu pairs at 3.26 Å and 1/3 at 4.61 Å", "energy_meV_per_magnetic_atom": -40}, {"order": "spins opposed in half of the Cu–Cu pairs at 3.26 Å and 5/9 at 4.61 Å", "energy_meV_per_magnetic_atom": -39}, {"order": "parallel spins", "energy_meV_per_magnetic_atom": 0}]}, "structure": {"cell": {"a": 9.224}, "sites": [["Y", "4a", 0, 0, 0], ["Cu", "24d", 0, 0.25, 0.25], ["O", "32f", 0.1444, 0.1444, 0.1444]], "relaxed_in": "r²SCAN", "starting_structure": "a calculated one, made by putting other elements into a structure from the Materials Project or the Crystallography Open Database and relaxing it with the learned potential PET-OMat"}, "ground_state": {"method": "r²SCAN", "program": "dft", "energy_above_hull_meV_per_atom": 57}, "notes_on_the_results": {"notes": ["By their coarse meshes of k-points, the list's energies can be several meV off.", "The polarisation is averaged over about 0.1 eV, and is negative since it favours the minority spin.", "Spins are opposed in half of the Cu–Cu pairs at 3.26 Å and in all at 4.61 Å.", "This is the lowest state found from 11 collinear starts. The list's distances and energies, per Cu, are from rougher runs with fewer k-points, on the structure relaxed from parallel spins. With the two compared states relaxed and with the full k-points, this state lies 48 meV per Cu below parallel spins. The order that is lowest in the list has no final run to set against this one, so the pattern of the opposed spins is in doubt. The list leaves out further states, from −38 up.", "In its magnetic order, a distortion strains the crystal by up to 0.5% and shifts atoms by up to 0.02 Å, which is averaged out in the structure that is given. Before that averaging, half of Cu has 4 O (2 at 1.92 and 2 at 1.94 Å) and half has 4 O at 1.91 Å.", "It isn't a half-metal: the majority spin has a gap of 0.44 eV, but the Fermi level lies 0.07 eV below it."]}}